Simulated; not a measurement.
{"formula": "YAl7N8", "space_group": "Cm", "property": "point defect", "of": {"defect": "Si on Al's site", "site": ["Al", "4b", 0.2526, 0.2555, 0.5069]}, "method": {"name": "r²SCAN supercell at one k-point, searched from several starting structures in PBEsol, corrected for its size, and set against HSE06's band edges", "program": "VASP 6.6.1, with our DFT code for the band edges and the permittivity, and pydefect 0.10.1 for the correction", "known_error": "Twenty donors' levels were 0.15 eV from measured ones on average, but the seven deeper than 0.1 eV were 0.4 off and the worst 1.4; formation energies were 0.5 eV off for Schottky and Frenkel pairs, nearly all in halides, and a like calculation of neutral oxygen vacancies was 0.8 eV off."}, "notes": ["The remaining notes are on the crystal's structure and ground state.", "The gap in r²SCAN is typically 20 to 30% too narrow, by our tests."], "caution": "Some of these results are doubtful; see the notes after them.", "structure": {"cell": {"a": 10.182, "b": 6.377, "c": 7.505, "beta": 132.21}, "sites": [["Y", "2a", 0, 0, 0], ["Al", "2a", 0.0957, 0, 0.6747], ["Al", "2a", 0.5066, 0, 0.017], ["Al", "2a", 0.5782, 0, 0.6701], ["Al", "4b", 0.2526, 0.2555, 0.5069], ["Al", "4b", 0.3453, 0.2474, 0.1841], ["N", "2a", 0.219, 0, 0.0078], ["N", "2a", 0.285, 0, 0.6752], ["N", "2a", 0.7011, 0, 0.0124], ["N", "2a", 0.7467, 0, 0.6391], ["N", "4b", 0.0348, 0.2706, 0.1953], ["N", "4b", 0.4445, 0.2547, 0.5126]], "relaxed_in": "r²SCAN", "starting_structure": "an ordered model of a disordered alloy, made by putting other elements into a structure from the Materials Project or the Crystallography Open Database and relaxing it with the learned potential PET-OMat"}, "values": {"host_band_gap_eV": 4.53, "stable_charges": [1, 0], "further_charges_may_be_stable": true, "transition_levels": [{"charges": "+1/0", "above_valence_band_eV": null, "below_conduction_band_eV": null}], "formation_energy_with_fermi_level_at_valence_band_top_eV": {"+1": -2.7, "0": null, "-1": 6.73, "-2": 11.65}, "formation_energy_with_fermi_level_in_mid_gap_eV": -0.44, "growth_for_these_energies": {"favours_the_defect": "most", "chemical_potentials_from_elements_at_0_K_eV": {"Si": -0.16, "Al": -1.01}, "in_equilibrium_with": ["the phases into which the crystal would decompose, in its place", "solid AlN from the Materials Project", "solid Y₃Si₅ from our own calculations", "solid Y₃Si₆N₁₁ from the Materials Project"]}, "unpaired_electrons": {"+1": 0, "0": 1}}, "ground_state": {"method": "r²SCAN", "program": "our DFT code", "energy_above_hull_meV_per_atom": 152, "magnetic_order": "none"}, "notes_on_the_results": {"notes": ["Charges from +1 to −3 were calculated, in a supercell of 64 atoms whose images lie 9.8 Å apart. There, at one mean-value k-point, away from Γ, VASP relaxed 21 defect structures with PBEsol, and then, with r²SCAN, the best at each charge that the defect held. A relaxation stops, often at its first step in the second functional, once it is predicted to gain under 4 meV more in the first or 8 meV in the second, and that gain is counted. One that runs out of steps may have up to 50 meV left. The size correction (after Kumagai and Oba) uses a static permittivity of 8.8 to 10.2 by axis. Of three sites it is on the one that is lowest at a charge of +1, by 0.21 and 0.34 eV in PBEsol. Its other charges were started only there, and on another site its levels may differ. Of the five sites that Al has, only three were calculated.", "Aligned by the mean electrostatic potential, HSE06's valence-band top lies 0.70 eV below r²SCAN's, and its conduction-band bottom 0.02 eV above r²SCAN's, whose gap is 3.80 eV with the supercell's settings. Unless it is said below, a deep level stays put while those edges move, so its depth changes by that edge's shift.", "It isn't known whether the defect can turn negative.", "At a charge of +1, it has 4 N at 1.74 to 1.82 Å, where Al had 4 N at 1.85 to 1.95 Å. At a charge of 0 the defect has the localised electron. 29% of its orbital is on one Y, with 30% in all on three N and 12% on one Si nearby. The Y's 5 bonds to N, of 2.12 to 3.08 Å, lengthen by between 0.00 and 0.05 Å.", "At a charge of −1 it or the atoms near it can rearrange, but the best such structure that was found misses being stable by 0.53 eV where it comes nearest: it has 3 N at 1.78 to 1.93 Å, where Al had 4 N at 1.85 to 1.95 Å, and one N atom has moved 1.1 Å away from the defect's site.", "These energies put the crystal 152 meV per atom above its competing phases of other formulas, so it is taken as level with them, which narrows the chemical potentials' range or fixes them.", "The following capture's numbers are only for information, and aren't settled, since the energy of one of its two charges isn't. At a charge of 0 the defect can capture a hole from the valence-band top, which frees 4.37 eV. The atoms then move, by 1.9 amu^½ Å in mass-weighted distance, and give 1.29 eV to phonons, so the emission peaks at 3.08 eV. Of that relaxation, 0.22 eV is the correction for the cell's size, mostly for the ions' polarisation beyond it. The motion and its forces are only those within the cell. By the forces that set off that motion, the phonons' mean energy is 72 meV, and so the Huang–Rhys factor is 18. That makes the band 0.72 eV wide at half its height in the cold, and 0.76 eV at 300 K. The two states' parabolas cross 1.8 eV up, which is the classical barrier to capture without light. Any error in HSE06's gap passes into these energies.", "At a charge of 0 the electron is loosely trapped. In our tests such ones came out up to 1.1 eV deeper than in HSE06, so that charge's energy and levels aren't settled.", "These numbers aren't settled, and are only for information. With the Fermi level at the valence-band top, the formation energy came out at 1.67 eV at a charge of 0. A localised carrier's energy is from an orbital of the distorted cell without it, and moves with its band edge from r²SCAN to HSE06. Counted from the valence-band top, the runs put the level (+1/0) at 4.37 eV.", "With the Fermi level at the valence-band top, the formation energy is 16.41 eV at a charge of −3. By these runs that charge is never stable, and in a larger cell the defect may not keep it.", "N₂ is taken as no richer than at 1000 K and 1 bar, and all else is at 0 K. With the Fermi level less than 2.70 eV above the valence-band top its energy is below zero, so it would form until it had pushed the Fermi level back. No growth is in equilibrium with so unstable a crystal. Its own atoms' chemical potentials are on average 0.15 eV higher than those that are used, and one element's may be several times that, which would shift the formation energies, but not the levels.", "Only the nearest neighbours are listed, so longer bonds may be left out. HSE06 often makes so wide a gap too narrow, by a few tenths of an eV or, in the widest, by over 2 eV, so levels may lie further from one edge or both than is given, and one just inside the true gap may be missed. The edges' error also passes into the formation energies of charged states, and of those with a shallow or localised carrier."]}, "run_times": {"this_property": ["Our DFT code, r²SCAN single point (16 atoms, 45 k-points): 6 s on 4 vCPUs (AMD EPYC).", "Our DFT code, HSE06 single point with band energies (16 atoms, 3×3×3 k-mesh, bands at 1 k-point): 25 s on 16 vCPUs (AMD EPYC).", "Our DFT code, r²SCAN single point with band energies (16 atoms, 108 k-points, bands at 4 k-points): 12 s on 4 vCPUs (AMD EPYC).", "Our DFT code, r²SCAN DFPT Γ-point phonons, permittivity and Born charges with their ground state (16 atoms, 45 k-points, 45-point k-mesh for the density and further k-points of its own for the field's response): 26 s on 16 vCPUs (AMD EPYC).", "pydefect, finite-size charge corrections, 26 runs: 2 to 3 s each on 4 vCPUs (AMD EPYC), summing to 60 s.", "Its runs, timed or not, include those on the perfect crystal, and any on an element, but not those behind its hull of competing phases."]}}